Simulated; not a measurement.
{"formula": "Cs2Rb3OsO6", "space_group": "C2/m", "property": "Bader charges", "method": {"name": "r²SCAN, with Bader's analysis of the density", "program": "our DFT code", "known_error": "In our tests on over 100 crystals, our DFT code's and VASP's mean charges of an element differed by 0.01 e in the median, and by about 0.3 e at most, in perchlorates, where our DFT code's match a calculation with all the electrons."}, "notes": ["A Bader charge is not an oxidation state: in a salt it's usually smaller, and in an alloy it also counts how the atoms share the space.", "Our own script averages the atoms' charges, and gives any maximum of the density on a bond between two like atoms of a non-metal or metalloid to those atoms.", "The values leave out spin–orbit coupling.", "The remaining notes are on the crystal's structure and ground state.", "The magnetic orders were compared without spin–orbit coupling, which is strong on Os, and can change which is lowest.", "r²SCAN can choose the wrong magnetic order, or give one to a crystal that really has none."], "caution": "The crystal's structure or ground state is in some doubt; see the notes after the results.", "values": {"mean_charges_e": {"Cs": 0.84, "Rb": 0.84, "Os": 2.71, "O": -1.15}, "mean_basin_volumes_Å3": {"Cs": 32.3, "Rb": 26.5, "Os": 9.8, "O": 15.4}}, "structure": {"cell": {"a": 6.899, "b": 11.922, "c": 6.451, "beta": 111.87}, "sites": [["Cs", "4g", 0, 0.1684, 0], ["Rb", "2c", 0, 0, 0.5], ["Rb", "4h", 0, 0.3433, 0.5], ["Os", "2b", 0, 0.5, 0], ["O", "4i", 0.3316, 0, 0.1806], ["O", "8j", 0.1742, 0.3876, 0.1869]], "relaxed_in": "r²SCAN", "starting_structure": "a calculated one from the Alexandria database"}, "ground_state": {"method": "r²SCAN", "program": "our DFT code", "energy_above_hull_meV_per_atom": 17, "magnetic_order": "ferromagnetic", "kind_of_order_is_decided_in_this_method": false}, "notes_on_the_results": {"notes": ["The remaining notes are on the crystal's structure and ground state.", "A distortion to a lower symmetry strains the crystal by up to 0.4% and shifts atoms by up to 0.02 Å, which is averaged out in the structure that is given.", "Without a U, the gap in r²SCAN of a compound with moments on an open d shell can be several times too narrow."]}, "run_times": {"this_property": ["Our DFT code, r²SCAN single point with Bader charges (24 atoms, 240 k-points, spin-polarised): 4.6 min on 16 vCPUs (Intel Xeon)."]}}